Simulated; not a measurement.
{"formula": "SrLa2Ta2N6", "space_group": "I4/mmm", "property": "Seebeck coefficient against doping and temperature", "of": {"carriers": "holes"}, "method": {"name": "Boltzmann equation at a constant relaxation time, on HSE06's bands with spin–orbit coupling, as our own script fitted them to its levels and r²SCAN's", "program": "The DFT code and BoltzTraP2 26.3.1", "known_error": "In our tests on 16 doped crystals with gaps under 1 eV in r²SCAN, it missed 66 measured coefficients by 20 μV/K in the median, and nine in ten by under 70. Our checks add no k-points between the lines that a note describes, so a value can occasionally be off by several times what they show, above all where many bands cross near an edge, as in a supercell."}, "notes": ["Each mass is that of one parabolic band with as many holes and the same conductivity or Seebeck coefficient. Those are of the holes alone, and count the undoped crystal's own among them.", "While one sign of carrier conducts, the coefficient depends on how the relaxation time changes with energy, and not on its length. The second set of values has scattering in proportion to the density of states, which in doped crystals missed measurements by more, nearly always falling short, and sometimes had the wrong sign.", "The highest power factor is sought among the dopings of 10¹⁷ to 10²¹ per cm³ that give the coefficient the carriers' own sign, and leave the Fermi level within 0.5 eV of the gap.", "Doping only moves the Fermi level in the static crystal's bands, which is crude at 10²¹ per cm³. Phonon drag and polarons are left out, and whether the crystal can be so doped or so heated isn't calculated."], "caution": "Some of these results are doubtful; see the notes after them.", "structure": {"cell": {"a": 4.079, "c": 20.369}, "sites": [["Sr", "2a", 0, 0, 0], ["La", "4e", 0, 0, 0.1794], ["Ta", "4e", 0, 0, 0.3957], ["N", "4e", 0, 0, 0.3021], ["N", "8g", 0, 0.5, 0.0895]], "relaxed_in": "r²SCAN", "starting_structure": "a calculated one, made by putting other elements into a structure from the Materials Project or the Crystallography Open Database and relaxing it with the learned potential PET-OMat"}, "values": {"net_doping_per_cm3": [1e+18, 1e+19, 1e+20, 1e+21], "seebeck_coefficient_microvolt_per_K": {"300 K": [519, 321, 130, 35], "600 K": [597, 403, 212, 68], "900 K": [142, 437, 262, 95]}, "seebeck_coefficient_with_scattering_by_density_of_states_microvolt_per_K": {"300 K": [508, 309, 110, 30], "600 K": [559, 363, 166, 52], "900 K": [179, 394, 214, 73]}, "seebeck_coefficient_by_axis_microvolt_per_K": {"a": {"300 K": [519, 321, 130, 35], "600 K": [597, 403, 212, 68], "900 K": [146, 437, 262, 95]}, "c": {"300 K": [null, null, null, null], "600 K": [null, null, null, null], "900 K": [null, null, null, null]}}, "conductivity_over_relaxation_time_1e18_per_ohm_m_s": {"300 K": [0.036, 0.36, 3.5, 28], "600 K": [0.034, 0.33, 3.3, 28], "900 K": [0.079, 0.32, 3.1, 27]}, "conductivity_over_relaxation_time_by_axis_1e18_per_ohm_m_s": {"a": {"300 K": [0.053, 0.53, 5.2, 43], "600 K": [0.05, 0.5, 4.9, 42], "900 K": [0.12, 0.48, 4.6, 41]}, "c": {"300 K": [null, null, null, null], "600 K": [null, null, null, null], "900 K": [null, null, null, null]}}, "undoped_seebeck_coefficient_microvolt_per_K": {"600 K": -153, "900 K": -131}, "undoped_seebeck_coefficient_with_scattering_by_density_of_states_microvolt_per_K": {"600 K": -17, "900 K": -72}, "undoped_seebeck_coefficient_by_axis_microvolt_per_K": {"a": {"600 K": -149, "900 K": -128}, "c": {"600 K": null, "900 K": null}}, "undoped_conductivity_over_relaxation_time_1e18_per_ohm_m_s": {"600 K": 0.003, "900 K": 0.076}, "undoped_conductivity_over_relaxation_time_by_axis_1e18_per_ohm_m_s": {"a": {"600 K": 0.0045, "900 K": 0.11}, "c": {"600 K": null, "900 K": null}}, "undoped_carriers_of_each_sign_per_cm3": {"600 K": 3.8e+16, "900 K": 9.9e+17}, "fermi_level_below_the_valence_band_top_eV": {"300 K": [-0.1, -0.04, 0.04, 0.26], "600 K": [-0.25, -0.13, 0.01, 0.26], "900 K": [-0.38, -0.23, -0.04, 0.25]}, "conductivity_mass_in_electron_masses": {"300 K": [0.79, 0.79, 0.81, 0.99], "600 K": [0.84, 0.84, 0.86, 1.0], "900 K": [0.89, 0.9, 0.91, 1.0]}, "seebeck_mass_in_electron_masses": {"300 K": [1.2, 1.2, 1.1, 1.2], "600 K": [1.1, 1.1, 1.1, 1.2], "900 K": [1.2, 1.2, 1.2, 1.1]}, "highest_power_factor_over_relaxation_time_1e10_W_per_m_K2_s": {"300 K": 6.1, "600 K": 17, "900 K": 29}, "doping_at_that_power_factor_per_cm3": {"300 K": 7e+19, "600 K": 3e+20, "900 K": 4e+20}, "seebeck_coefficient_at_that_power_factor_microvolt_per_K": {"300 K": 160, "600 K": 127, "900 K": 148}, "gap_of_these_bands_eV": 0.84}, "ground_state": {"method": "r²SCAN", "program": "dft", "energy_above_hull_meV_per_atom": 0, "magnetic_order": "none"}, "notes_on_the_results": {"notes": ["The bands are r²SCAN's, corrected by a fit to HSE06's own levels at 47 k-points. Near the edges the fit misses a point that is left out of it by about 2 meV, on average.", "The bands have a gap of 0.84 eV, against a gap of 0.36 eV in r²SCAN with spin–orbit coupling. HSE06 was made self-consistent on a thin k-mesh, which can widen a narrow gap by about 0.05 eV. HSE06 places f bands only roughly, so these results would be unreliable if the narrow f bands of La lay near a band edge, which this calculation doesn't tell.", "Within 0.3 eV of their top, the valence bands have maxima at the zone-boundary point k = (0.5, 0.5, 0) (one valley) and at the zone-boundary point k = (0.5, 0.5, 0) (one valley, 0.14 eV lower). Here k is in the reciprocal axes of the conventional cell. Valleys with a barrier of under 15 meV between them count as one. Where two bands cross, the interpolation can make the crossing look like a valley.", "The sums count the calculated bands' states within 1.2 eV of the band edges, with BoltzTraP2's limit on the Fermi function's argument (fd._FD_XMAX) set to 60. For the second set, our script finds the mean squared velocity at each energy in bins of 0.005 meV, on up to eight randomly shifted k-meshes.", "BoltzTraP2 interpolated the bands from 285 k-points that symmetry leaves distinct, and misses further points near the edges by about 1 meV. The crystal's lattice planes lie up to 10.2 Å apart, so each k-point near a band edge was put on a line of 12 across the zone, at right angles to those planes. As a check, the sums were repeated with lines of half as many, and with a Fourier series that is smoother from one line to the next, each time with other random shifts. That changes the given tables of Seebeck coefficients and conductivities by 4% or less, with a coefficient's size taken as at least 86 μV/K and at most 500. The values along an axis are null wherever it conducts under 2% as well as the best, since the fit's errors of a few meV can exceed the bands' own dispersion along it.", "The undoped crystal's own electrons and holes change the coefficient by 10 μV/K or more up to 10¹⁹ per cm³ at 900 K, and the second set's often at heavier doping and lower temperature too. Those values hang on the gap, and on giving electrons and holes the same relaxation time.", "The undoped values hang on the gap, and the coefficient above all on the assumption that electrons and holes have the same relaxation time. At 600 K they hold only for a perfect crystal, since a real one's defects can outnumber so few carriers. At 300 K so few carriers cross the gap that they aren't given.", "The values without an axis are for grains of all orientations side by side. It can conduct under 5% as well along c as it does at best, so the coefficient there is of little use, and a few carriers of the other sign can set it.", "The remaining notes are on the crystal's structure and ground state.", "In r²SCAN, a gap as narrow as this crystal's is often half the real one, or less."]}, "run_times": {"this_property": ["r²SCAN+SOC single point with band energies, 8 runs (11 atoms, 100 k-points): from 7 s (bands at 6 k-points) to 16 s (bands at 54 k-points) on 16 vCPUs (AMD EPYC), summing to 89 s.", "Gaussian-process model of a hybrid's correction to the bands, 3 runs: 1 s each on 4 vCPUs (Intel Xeon), summing to 3 s.", "HSE06+SOC single point with band energies, 2 runs (11 atoms, 25 k-points, light settings): 59 s (bands at 18 k-points) and 63 s (bands at 23 k-points) on 16 vCPUs (AMD EPYC).", "r²SCAN+SOC single point with band energies (11 atoms, 100 k-points, bands at 109 k-points): 45 s on 16 vCPUs (Intel Xeon).", "BoltzTraP2, band interpolation and Boltzmann transport, 3 runs (11 atoms, 7 bands): from 15 s to 25 s (both of those: 285 irreducible k-points) on 4 vCPUs (AMD EPYC), summing to 63 s.", "BoltzTraP2, band interpolation and search for valleys (11 atoms, 7 bands, 182 irreducible k-points): 12 s on 4 vCPUs (AMD EPYC).", "Together these used 73 vCPU-minutes."]}}